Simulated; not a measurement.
{"formula": "BiPaS4", "space_group": "P2/m", "property": "band gap", "method": {"name": "HSE06, without phonons or spin–orbit coupling, but for the values that name the coupling", "program": "dft", "known_error": "In our three tests on gaps that end in an empty f level, HSE06 without spin–orbit coupling lay 0 to 1.1 eV above the measured optical gap."}, "notes": ["The change that spin–orbit coupling makes to the gap is from HSE06 made self-consistent with it.", "Coordinates of k are in the reciprocal axes of the conventional cell.", "The remaining notes are on the crystal's structure and ground state.", "Few compounds of Pa have been made, so a missing competing phase is likelier than usual."], "structure": {"cell": {"a": 5.822, "b": 4.054, "c": 6.949, "beta": 90.07}, "sites": [["Bi", "1a", 0, 0, 0], ["Pa", "1f", 0, 0.5, 0.5], ["S", "2m", 0.2422, 0, 0.3504], ["S", "2n", 0.2482, 0.5, 0.8127]], "relaxed_in": "r²SCAN+rVV10", "starting_structure": "a calculated one from the Open Quantum Materials Database"}, "values": {"band_gap_eV": 2.42, "gap_type": "indirect", "valence_top_at": "zone-boundary point k = (0.5, 0.5, 0)", "conduction_bottom_at": "zone-boundary point k = (0, 0.5, 0.5)", "least_direct_gap_eV": 2.65, "least_direct_gap_at": "zone-boundary point k = (0.5, 0.5, 0)", "band_gap_with_spin_orbit_eV": 2.23, "least_direct_gap_with_spin_orbit_eV": 2.4}, "ground_state": {"method": "r²SCAN+rVV10", "program": "dft", "energy_above_hull_meV_per_atom": 38, "band_gap_eV": 1.75, "band_gap_with_spin_orbit_eV": 1.58, "magnetic_order": "none"}, "run_times": {"this_property": ["HSE06 single point with band energies, 2 runs (6 atoms): 10 s (24 k-points, bands at 1 k-point) and 24 s (64 k-points, bands at 3 k-points) on 16 vCPUs (AMD EPYC).", "HSE06+SOC single point with band energies (6 atoms, 24 k-points, bands at 1 k-point): 83 s on 16 vCPUs (Intel Xeon).", "Together these used 31 vCPU-minutes."]}}